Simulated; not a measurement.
{"film": "amorphous In–Ga–Zn oxide (In:Ga:Zn = 3:2:1)", "defect": "two H in an oxygen vacancy", "method": "Plane-wave PAW DFT in VASP 6.6.1, with the potentials In_d, Ga_d_GW, Zn, O and H, at 450 eV, in a periodic amorphous cell of about 72 metal atoms, made self-consistent at the one k-point (¼, ¼, ¼). Each run begins with a rough one in PBEsol, which in a charged cell gives a BRMIX warning, as it starts from neutral atoms. Every run is a single point at a structure that r²SCAN relaxed in our DFT code, in a cell that a learned potential had quenched. A defect's structure is a minimum from a search about one site. It needn't be the lowest there, nor its charge the stable one. The cell has one defect for about 100 O, and a uniform background cancels any charge. Its O are matched to the perfect film's by the least movement, which also names any vacant site, and a distance from the defect is from the nearest of that site and its H. r²SCAN and LAK are meta-GGAs, and HSE06 is a screened hybrid. A quadrupole coupling, as NMR sees it, is C_Q = eQV_zz/h, where V_zz is the largest principal value in size of the electric field gradient at the nucleus, with the atoms at rest and no spin. η is that tensor's asymmetry, from 0 to 1, and near 1 the sign of C_Q means little. Q is 2.85783 for ²H, −25.58 for ¹⁷O, 772 for ¹¹⁵In, 107 for ⁷¹Ga and 122 for ⁶⁷Zn, in mb (Pyykkö, Mol. Phys. 116, 1328, 2018), the last good to 8%. The cores are frozen, so their polarisation is left out. The atoms described are any H, any hydroxyl's O, the nearest metal to any H on metal and, where electrons are trapped, the nearby metal or pair of metals whose spheres gain most s electrons in r²SCAN. Beside an H, those must also match the metals that hold the electrons in our DFT code. If that leaves no O or no metal, the most changed one is added, which is that within 4 Å whose 1s level the defect moves most, up or down. In, Ga and Zn count as bonded to O within 2.65, 2.35 and 2.5 Å, and to H within 2.45, 2.2 and 2.25, and H to O within 1.3.", "film's_making": "The film is modelled by 8 cubic, periodic and stoichiometric cells of 174 atoms, with no surface and no hydrogen of their own. A learned potential cooled each from a melt, at 10 K/ps from 1,900 to 700 K, at no pressure. r²SCAN relaxed the cells to zero pressure, though a cube keeps a shear stress of about 1 GPa, and aged them: it put a vacancy (neutral, and +2) or a proton at each O, or a hydride beside each metal atom, relaxed, undid that and relaxed again, and kept any form that was over 0.04 eV lower with no O–O or metal–metal bond. A wider search can still find lower ones. A sputtered or ALD film isn't made so, and its structure may differ.", "known_errors": "Against PySCF's r²SCAN with all electrons in 11 small molecules, the gradients at In, Ga and Zn were on average 10 to 12% too small with the usual potentials, and 2 to 4% with semicore ones, which free the next s and p shells. With either they were about 4% too small at O, and 3% too large at H. In four cells of amorphous InGaZnO₄, semicore potentials raised In's by 10%, Ga's by 9% and Zn's by 4%. No value here is corrected for that. In five defects' cells with the usual potentials, a cutoff of 600 eV or four k-points moved an element's in r²SCAN by under 1% on average. No larger cell was tried, and no second code has repeated a film.", "lab_check": "Against seven measured couplings of Zn, Ga and O in crystalline oxides and hydroxides, r²SCAN's median miss was 20%, which misses our bar of 15%, LAK's 20% and HSE06's 18%. r²SCAN's were 20 to 26% too small at three Ga, 43% at the one Zn, and up to 17% too large at three O. With semicore potentials, which we tried afterwards, its median miss was 18%. We found none at In or H, or in a film.", "series": "Quadrupole couplings: pairs of H in oxygen vacancies in amorphous In–Ga–Zn oxide (In:Ga:Zn = 3:2:1)", "cell": {"name": "cell 5, site 73", "atoms_with_no_defect": "In36 Ga24 Zn12 O102", "side_Å": 12.98, "film's_density_g/cm³": 6.15}, "charge": "0", "hydrogen_is": "two H on metals", "metals_about_the_vacant_site_in_the_perfect_film": "In2Ga", "atoms_within_4_Å_of_the_defect_or_described_below,_by_their_numbers_in_this_cell,_xyz_in_Å": "the vacant site: 0.61 -1.42 -0.62; H 173: 0.00 0.00 0.00; H 174: 0.48 -1.90 -0.92; Ga 42: 1.59 -2.69 -1.74; In 1: -0.12 -1.28 1.41; In 27: 0.80 0.10 -1.84; In 4: -2.33 0.29 -0.61; O 124: 0.82 0.94 2.17; O 96: -1.88 -1.71 0.26; O 168: -1.13 1.01 -2.06; O 141: 0.54 -3.63 -2.90; O 92: 2.41 -3.65 -0.43; O 117: 2.49 0.71 -0.62; O 76: 2.58 -1.36 -2.57; O 160: -1.77 1.98 0.81; O 88: -0.04 -0.89 -3.52; Ga 40: -0.89 -2.52 -3.41; O 163: 1.98 -1.74 1.98; O 145: 0.02 -3.49 1.63; Ga 53: 1.85 -3.54 1.37; Zn 62: -2.21 -3.52 -0.52; In 2: 2.76 0.41 1.58; In 14: 0.06 2.90 1.42; O 120: 0.90 3.10 -0.52; O 110: -1.44 -0.52 2.90; O 159: -2.27 -3.06 -2.39; Ga 51: -2.46 1.12 2.38; O 136: 1.41 1.89 -2.86; Ga 52: 2.52 2.54 -1.32; O 134: -3.63 0.27 1.14; In 12: 4.24 -0.46 -1.45", "nuclei": [{"nucleus": "²H of atom 173", "is": "an H on metal", "neighbours_(and_how_many_O_each_metal_has)": "In at 1.91 Å (5 O), In at 2.01 Å (5 O), In at 2.43 Å (6 O); nearest O at 2.50 and 2.55 Å; H at 2.17 Å", "C_Q_MHz": {"r²SCAN": 0.047, "LAK": 0.049, "HSE06": 0.048}, "η": {"r²SCAN": 0.27, "LAK": 0.28, "HSE06": 0.28}}, {"nucleus": "²H of atom 174", "is": "an H on metal", "neighbours_(and_how_many_O_each_metal_has)": "Ga at 1.58 Å (3 O), In at 2.22 Å (5 O); nearest O at 2.62 and 2.65 Å; H at 2.17 Å", "C_Q_MHz": {"r²SCAN": 0.066, "LAK": 0.069, "HSE06": 0.066}, "η": {"r²SCAN": 0.26, "LAK": 0.26, "HSE06": 0.26}}, {"nucleus": "¹⁷O of atom 124", "is": "the most changed O within 4 Å", "neighbours_(and_how_many_O_each_metal_has)": "In at 2.09 Å (6 O), In at 2.20 Å (6 O), In at 2.23 Å (6 O), In at 2.53 Å (5 O)", "from_the_defect_Å": 2.5, "in_the_perfect_film": "In at 2.09 Å (6 O), In at 2.26 Å (6 O), In at 2.32 Å (6 O), In at 2.36 Å (6 O)", "moved_from_there_Å": 0.31, "in_the_perfect_film_in_r²SCAN": {"C_Q_MHz": 1.31, "η": 0.57}, "C_Q_MHz": {"r²SCAN": 3.55, "LAK": 3.35, "HSE06": 3.77}, "η": {"r²SCAN": 0.16, "LAK": 0.22, "HSE06": 0.12}}, {"nucleus": "¹¹⁵In of atom 1", "is": "the nearest metal to an H on metal", "neighbours": "O at 2.14, 2.14, 2.22, 2.22 and 2.53 Å; H at 1.91 Å; nearest metal Ga at 3.00 Å", "from_the_defect_Å": 1.91, "in_the_perfect_film": "O at 2.11, 2.14, 2.18, 2.20, 2.29 and 2.36 Å; nearest metal Ga at 2.96 Å", "moved_from_there_Å": 0.11, "in_the_perfect_film_in_r²SCAN": {"C_Q_MHz": 131, "η": 0.4}, "C_Q_MHz": {"r²SCAN": 103, "LAK": 103, "HSE06": 107}, "η": {"r²SCAN": 0.97, "LAK": 0.96, "HSE06": 0.99}}, {"nucleus": "⁷¹Ga of atom 42", "is": "the nearest metal to an H on metal", "neighbours": "O at 1.82, 1.82 and 1.86 Å; H at 1.58 Å; nearest metal In at 2.90 Å", "from_the_defect_Å": 1.58, "in_the_perfect_film": "O at 1.81, 1.83, 1.84 and 1.87 Å; nearest metal In at 2.87 Å", "moved_from_there_Å": 0.18, "in_the_perfect_film_in_r²SCAN": {"C_Q_MHz": 13.4, "η": 0.76}, "C_Q_MHz": {"r²SCAN": -4.6, "LAK": -4.7, "HSE06": -4.8}, "η": {"r²SCAN": 0.54, "LAK": 0.64, "HSE06": 0.61}}], "other_atoms_within_4_Å": {"columns": "the atom (and its neighbours), its distance from the defect in Å, C_Q in MHz in the perfect film in r²SCAN, the same here in r²SCAN, LAK and HSE06, and η here in r²SCAN", "rows": ["In 27 (5 O and 2 H, was 6 O) 1.96 232 -155 -154 -165 0.17", "In 4 (6 O and 1 H, was 6 O) 2.43 -286 -275 -273 -289 0.85", "O 96 (In3Zn) 2.55 -2.40 1.37 -1.31 1.43 0.93", "O 168 (In2Ga) 2.56 5.11 4.54 4.22 4.76 0.51", "O 141 (Ga3) 2.62 5.18 4.37 4.05 4.56 0.40", "O 92 (InGa2) 2.66 5.51 5.53 5.09 5.82 0.32", "O 117 (In3Ga) 2.67 -1.49 1.55 1.49 1.58 0.13", "O 76 (In3Ga) 2.73 -1.92 2.65 2.55 2.74 0.64", "O 160 (In2Ga2) 2.78 -1.44 -1.45 -1.47 -1.41 0.55", "O 88 (In2Ga) 2.84 2.85 4.69 4.38 4.89 0.12", "Ga 40 (4 O) 2.91 22.0 23.5 23.5 24.3 0.86", "O 163 (In3Ga) 2.95 3.12 3.42 3.13 3.64 0.42", "O 145 (In2Ga) 3.04 4.34 4.50 4.13 4.76 0.56", "Ga 53 (4 O) 3.14 -20.5 -21.3 -21.3 -22.4 0.30", "Zn 62 (4 O) 3.16 22.8 23.5 23.9 23.9 0.01", "In 2 (6 O) 3.21 -248 -233 -231 -245 0.42", "In 14 (6 O) 3.23 -213 -186 -185 -194 0.64", "O 120 (In2Ga) 3.27 5.61 5.70 5.33 5.96 0.25", "O 110 (In2GaZn) 3.28 -2.90 -2.62 -2.64 -2.61 0.77", "O 159 (GaZn2) 3.32 5.41 5.27 4.82 5.49 0.52", "Ga 51 (5 O) 3.60 18.3 17.6 17.7 18.0 0.74", "O 136 (In2Ga2) 3.71 -1.94 -2.07 -1.99 -2.12 0.58", "Ga 52 (5 O) 3.81 20.1 17.8 18.0 18.4 0.82", "O 134 (In3Ga) 3.81 -2.48 -2.02 -1.97 -2.06 0.75", "In 12 (6 O) 3.85 -153 -118 -117 -124 0.09"]}, "run_times": ["r²SCAN ground state, with core levels and field gradients, in VASP, 2 runs (174 to 175 atoms): 596 to 1,087 s each on 16 vCPUs (AMD EPYC, Intel Xeon).", "LAK ground state, with core levels and field gradients, in VASP (175 atoms): 782 s on 16 vCPUs (AMD EPYC).", "HSE06 ground state, with core levels and field gradients, in VASP (175 atoms): 3,508 s on 16 vCPUs (AMD EPYC)."]}